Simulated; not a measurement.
{"formula": "Y3Mg2Au4", "space_group": "Amm2", "property": "electric field gradients and quadrupole couplings", "method": {"name": "r²SCAN", "program": "dft", "known_error": "These runs use's own PAW data, which differ from the ground state's."}, "notes": ["The gradients are for atoms at rest. Vzz is the tensor's principal value of largest size. A coupling is the size of eQVzz/h, for the isotope's tabulated quadrupole moment Q (Stone, IAEA, INDC(NDS)-0833, 2021). A site's number counts its element's sites in the structure's order.", "Spin–orbit coupling is left out, which can move the gradients at and beside Au. In our tests it moved some heavy elements' by next to nothing, and Bi's in Bi₂Se₃ by over half."], "caution": "Some of these results are doubtful; see the notes after them.", "values": {"sites": {"Y1": {"Vzz_1e21_V_per_m2": 0.31, "asymmetry": 0.05}, "Y2": {"Vzz_1e21_V_per_m2": 1.81, "asymmetry": 0.32}, "Mg": {"Vzz_1e21_V_per_m2": 0.33, "asymmetry": 0.62, "isotope": "25Mg", "quadrupole_coupling_size_MHz": 1.58, "highest_NQR_line_MHz": 0.447}, "Au1": {"Vzz_1e21_V_per_m2": -7.37, "asymmetry": 0.72, "Vzz_axis": "along c", "isotope": "197Au", "quadrupole_coupling_size_MHz": 97.4, "highest_NQR_line_MHz": 52.8}, "Au2": {"Vzz_1e21_V_per_m2": 11.7, "asymmetry": 0.02, "Vzz_axis": "along a", "isotope": "197Au", "quadrupole_coupling_size_MHz": 155, "highest_NQR_line_MHz": 77.5}, "Au3": {"Vzz_1e21_V_per_m2": 16.9, "asymmetry": 0.61, "Vzz_axis": "along a", "isotope": "197Au", "quadrupole_coupling_size_MHz": 224, "highest_NQR_line_MHz": 119}}}, "structure": {"cell": {"a": 3.927, "b": 13.1, "c": 7.723}, "sites": [["Y", "2a", 0, 0, 0], ["Y", "4d", 0, 0.1872, 0.3586], ["Mg", "4e", 0.5, 0.1252, 0.6992], ["Au", "2a", 0, 0, 0.5926], ["Au", "2b", 0.5, 0, 0.3046], ["Au", "4e", 0.5, 0.1763, 0.0542]], "relaxed_in": "r²SCAN", "starting_structure": "a guess, made by putting other elements into another crystal's structure, and relaxing or resizing it with learned potentials"}, "ground_state": {"method": "r²SCAN", "program": "dft", "energy_above_hull_meV_per_atom": 6, "magnetic_order": "none"}, "notes_on_the_results": {"notes": ["By Löwdin's projections in the DFT code, Au1's d orbitals hold 9.73 electrons, and dxy + dx²−y² − (dxz + dyz)/2 − dz² is +0.03, with z along the axis of Vzz; Au2's d orbitals hold 9.64 electrons, and dxy + dx²−y² − (dxz + dyz)/2 − dz² is +0.01, with z along the axis of Vzz; Au3's d orbitals hold 9.63 electrons, and dxy + dx²−y² − (dxz + dyz)/2 − dz² is +0.01, with z along the axis of Vzz. These counts move charge from anions to cations, so they compare only between sites with like neighbours, and to about 0.03 electron. A positive imbalance makes Vzz more positive, but uneven p orbitals, which aren't counted, often outweigh it.", "The gradient at Au1, Au2 and Au3 is less sure than the known error says. Those of linear gold(I) were 11 to 38% too small, and those of square-planar gold(III) up to 1.9 mm/s off, most of all where the measured one is near zero.", "At Y1, Y2 and Mg, a coarser mesh of k-points may change the gradient by up to a quarter, or by 0.04 × 10²¹ V/m² where it is small."]}, "run_times": {"this_property": ["r²SCAN single point with electric field gradients (9 atoms, 2,048 k-points): 3.4 min on 4 vCPUs (Intel Xeon).", "r²SCAN single point with electric field gradients on a coarser k-mesh as a check (9 atoms, 960 k-points): 2.7 min on 4 vCPUs (Intel Xeon).", "r²SCAN single point (9 atoms, 480 k-points): 53 s on 4 vCPUs (AMD EPYC).", "Together these used 28 vCPU-minutes."]}}